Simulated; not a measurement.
{"formula": "ScPd9Sb2", "space_group": "P4/mmm", "property": "orbital make-up of the electronic states", "method": {"name": "r²SCAN, with Löwdin's projections of the states", "program": "our DFT code", "known_error": "In our tests on 61 crystals, our DFT code and VASP agreed within 0.05 eV on a centre and 1 point on a share nine times in ten, but another choice of orbitals often changes a share by 10 to 60% of itself, and typically moves a centre by 0.1 eV, or by 0.3 for an early metal's d and 0.7 for a metal's p."}, "notes": ["Our DFT code projects the states on free atoms' orbitals, made orthogonal by Löwdin's method, and our own script averages over energy, so counts and shares are approximate.", "A shell's centre is the mean energy of the middle 80% of its filled states, over all its element's atoms, and its marks are the means around their 10% and 90% points. Its count includes its share of the bonds, so a formally empty shell has one too.", "Energies are from the Fermi level, and states are counted down to −12 eV, or −17 for Sc 3d, Sb 5s and Sb 5p. A shell may have gaps between its marks, so its centre is a mean and needn't be a level. Weight in a distant band can pull a mark far out, and the centre too.", "Densities of states are of both spins, and are converged to about 5%, except beside narrow peaks and in dips. Those at the Fermi level are averaged over about 0.1 eV, so beside a steep edge they take in its tail.", "The rest of the states lies in shells that aren't named, such as most elements' outer s, or in no orbital, as between the atoms. Most metals' empty p shells aren't projected on, so their neighbours' counts and shares take in part of that weight.", "The d shell of Sc is wide enough to take in part of the neighbours' states, so its weight in the filled states and at the Fermi level can be too high.", "These states are calculated without spin–orbit coupling, which would split Sb 5p."], "structure": {"cell": {"a": 4.009, "c": 11.972}, "sites": [["Sc", "1a", 0, 0, 0], ["Pd", "1c", 0.5, 0.5, 0], ["Pd", "2e", 0, 0.5, 0.5], ["Pd", "2h", 0.5, 0.5, 0.3354], ["Pd", "4i", 0, 0.5, 0.1652], ["Sb", "2g", 0, 0, 0.3294]], "relaxed_in": "r²SCAN", "starting_structure": "a calculated one from the Alexandria database"}, "values": {"filled_shells": {"Sc 3d": {"electrons_per_atom": 1.7, "centre_eV": -2.86, "lower_mark_eV": -4.9, "upper_mark_eV": -1.0}, "Pd 4d": {"electrons_per_atom": 9.4, "centre_eV": -3.09, "lower_mark_eV": -5.0, "upper_mark_eV": -1.3}, "Sb 5s": {"electrons_per_atom": 1.6, "centre_eV": -10.1, "lower_mark_eV": -11.7, "upper_mark_eV": -1.9}, "Sb 5p": {"electrons_per_atom": 3.1, "centre_eV": -5.05, "lower_mark_eV": -6.6, "upper_mark_eV": -1.4}}, "states_at_the_fermi_level_per_eV_per_atom": 0.37, "mean_states_per_eV_per_atom_in_ranges_from_the_fermi_level": {"−1.5 to 0 eV": 0.65, "−0.3 to 0 eV": 0.25, "0 to 0.3 eV": 0.46, "0 to 1.5 eV": 0.44}, "shares_at_the_fermi_level_percent": {"Pd 4d": 51, "Sb 5p": 27, "Sc 3d": 5, "Sb 5s": 1, "the rest": 17}, "states_at_the_fermi_level_per_eV_per_atom_of_its_element": {"Sc 3d": 0.22, "Pd 4d": 0.25, "Sb 5s": 0.019, "Sb 5p": 0.59}}, "ground_state": {"method": "r²SCAN", "program": "our DFT code", "energy_above_hull_meV_per_atom": 30, "magnetic_order": "none"}, "notes_on_the_results": {"notes": ["Within 1.5 eV of the Fermi level the density of states, per eV and atom and averaged over about 0.1 eV, is highest (1.31) at the lower end of that range. Within 1.5 eV of the Fermi level it is lowest (0.20) at −0.25 eV."]}, "run_times": {"this_property": ["Our DFT code, r²SCAN single point with density of states (12 atoms, 243 k-points, 1,536-point k-mesh for the density of states): 21 s on 16 vCPUs (AMD EPYC)."]}}